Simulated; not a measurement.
{"formula": "K2FeO4", "space_group": "Pnma", "property": "electric field gradients and quadrupole couplings", "method": {"name": "r²SCAN+U (U = 2.5 eV on Fe)", "program": "dft", "known_error": "In our tests on 74 crystals, none a known magnet or with a U, 83 quadrupole couplings lay typically 10% from the measured ones, but small ones can be far off, and in four salts with nearly degenerate d orbitals Fe's Mössbauer splittings were mostly 1.6 to 3 times too large."}, "notes": ["The gradients are for atoms at rest. Vzz is the tensor's principal value of largest size. A coupling is the size of eQVzz/h, for the isotope's tabulated quadrupole moment Q (Stone, IAEA, INDC(NDS)-0833, 2021). A site's number counts its element's sites in the structure's order.", "The gradients are those of the magnetic state, whose order, uneven filling of the orbitals or slight distortion can give a site a gradient or an asymmetry that the structure's symmetry forbids. Where it makes a site's atoms differ, the largest is given. An NQR line leaves out the hyperfine field of that order, which would split it.", "The remaining notes are on the crystal's structure and ground state.", "In our tests on oxides, the gap in r²SCAN with a U missed measured ones by 0.5 eV on average, and was about as often too wide as too narrow.", "r²SCAN+U can choose the wrong magnetic order, or give one to a crystal that really has none."], "caution": "The crystal's structure or ground state is in some doubt; see the notes after the results.", "structure": {"cell": {"a": 7.648, "b": 5.789, "c": 10.263}, "sites": [["K", "4c", 0.0168, 0.25, 0.1952], ["K", "4c", 0.3387, 0.25, 0.9107], ["Fe", "4c", 0.2691, 0.25, 0.5774], ["O", "4c", 0.2031, 0.25, 0.4248], ["O", "4c", 0.4824, 0.25, 0.5866], ["O", "8d", 0.1896, 0.019, 0.6486]], "relaxed_in": "r²SCAN+U (U = 2.5 eV on Fe)", "starting_structure": "a calculated one from the Materials Project"}, "values": {"sites": {"K1": {"Vzz_1e21_V_per_m2": -1.73, "asymmetry": 0.62, "Vzz_axis": "along a", "isotope": "39K", "quadrupole_coupling_size_MHz": 2.52, "highest_NQR_line_MHz": 1.34}, "K2": {"Vzz_1e21_V_per_m2": 0.56, "asymmetry": 0.63, "Vzz_axis": "at 78° to its shortest bond (to O)", "isotope": "39K", "quadrupole_coupling_size_MHz": 0.814, "highest_NQR_line_MHz": 0.433}, "Fe": {"Vzz_1e21_V_per_m2": 0.25, "asymmetry": 0.31}, "O1": {"Vzz_1e21_V_per_m2": 11.1, "asymmetry": 0.03, "isotope": "17O", "quadrupole_coupling_size_MHz": 6.88, "highest_NQR_line_MHz": 2.06}, "O2": {"Vzz_1e21_V_per_m2": 10.5, "asymmetry": 0.04, "isotope": "17O", "quadrupole_coupling_size_MHz": 6.49, "highest_NQR_line_MHz": 1.95}, "O3": {"Vzz_1e21_V_per_m2": 10.9, "asymmetry": 0.02, "isotope": "17O", "quadrupole_coupling_size_MHz": 6.76, "highest_NQR_line_MHz": 2.03}}}, "ground_state": {"method": "r²SCAN+U", "program": "dft", "energy_above_hull_meV_per_atom": 73, "magnetic_order": "antiferromagnetic", "kind_of_order_is_decided_in_this_method": false}, "notes_on_the_results": {"notes": ["The remaining notes are on the crystal's structure and ground state.", "The magnetic order is undecided, since the lowest states are too close to rank with confidence.", "The gap depends on the order: in r²SCAN+U and on the same k-points, another state, with a net moment of 1.0 μB per formula unit, has a gap that is 0.14 eV narrower.", "The electrons with a U may settle in several states, and this is the lowest that a search found in this cell."]}, "run_times": {"this_property": ["r²SCAN+U single point with electric field gradients (28 atoms, 90 k-points, spin-polarised): 81 s on 16 vCPUs (AMD EPYC)."]}}